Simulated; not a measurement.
{"formula": "Cu2BS3", "space_group": "Cmc2_1", "property": "relaxed structure and formation energy", "method": {"name": "r²SCAN", "program": "dft", "known_error": "On compounds other than oxides and halides in our tests, it missed measured formation enthalpies by 0.06 eV per atom and volumes by 1.6% on average. Its competing phases and elements may have used any of our builds. Put on one zero, their energies agreed within 0.13 meV per atom in nine of ten, but about one magnetic run in fifty ended in another state."}, "notes": ["A learned potential took the relaxation's first steps, and DFT finished it. No distortion of lower symmetry was looked for, except any that an order of spins or orbitals brings, so the crystal may be unstable against one.", "The hull is built from a list of measured and predicted phases of these elements, in the same method. Most of those were relaxed by a learned potential and then loosely by DFT, which in a few left the potential's cell as it was.", "In our tests the cohesive energies of 22 transition metals missed by 0.4 eV per atom on average, and a compound carries its elements' errors in proportion.", "The states at the Fermi level are averaged over about 0.1 eV.", "A label such as S1 counts that element's sites, in the structure's order.", "The formation energy is relative to fcc Cu, α-rhombohedral B and orthorhombic S₈."], "values": {"formation_energy_eV_per_atom": -0.398, "energy_above_hull_meV_per_atom": 18, "cohesive_energy_eV_per_atom": 4.21, "band_gap_eV": 0.0, "states_at_fermi_level_per_eV_per_atom": 0.66, "unenhanced_sommerfeld_coefficient_mJ_per_K2_per_mol_of_atoms": 1.56, "density_g_per_cm3": 4.26, "volume_Å3_per_atom": 15.22, "magnetic_order": "none", "dimensions_of_bonding": 3, "is_polar": true, "nearest_neighbours_Å": {"B–S": 1.91, "Cu–S": 2.23}, "neighbours": {"Cu": "4 S at 2.23 to 2.29 Å [CuS₄ tetrahedron]", "B": "4 S (2 at 1.91, 1 at 1.94 and 1 at 2.04 Å)", "S1": "2 B at 1.94 and 2.04 Å (118° apart) and 2 Cu at 2.29 Å", "S2": "1 B at 1.91 Å and 3 Cu (1 at 2.23, 1 at 2.25 and 1 at 2.27 Å)"}, "shortest_distances_of_other_pairs_Å": {"Cu–Cu": 3.31}, "lowest_mixture_of_other_formulas": [{"formula": "Cu3BS4", "space_group": "I-42m", "share_of_atoms": 0.667, "formation_energy_eV_per_atom": -0.401, "structure_is_from": "Alexandria"}, {"formula": "CuBS2", "space_group": "I-42d", "share_of_atoms": 0.333, "formation_energy_eV_per_atom": -0.446, "structure_is_from": "the Materials Project"}], "energy_above_that_mixture_meV_per_atom": 18}, "structure": {"cell": {"a": 10.412, "b": 6.106, "c": 5.745}, "sites": [["Cu", "8b", 0.1591, 0.1588, 0], ["B", "4a", 0, 0.3486, 0.4774], ["S", "4a", 0, 0.3637, 0.8327], ["S", "8b", 0.1506, 0.1936, 0.3853]], "relaxed_in": "r²SCAN", "before_relaxation": {"source": "a calculated one from the Alexandria database", "space_group": "Cmc2_1", "cell": {"a": 10.446, "b": 6.163, "c": 5.777}, "sites": [["Cu", "8b", 0.1576, 0.1576, 0], ["B", "4a", 0, 0.3499, 0.4759], ["S", "4a", 0, 0.3658, 0.8304], ["S", "8b", 0.1503, 0.1952, 0.3864]]}}, "notes_on_the_results": {"notes": ["Through its 4 S, Cu shares corners with 7 Cu (Cu–S–Cu 93 to 107°) and 5 B. Through its 4 S, B shares corners with 10 Cu and 2 B (B–S–B 118°).", "Another structure of this formula, one built by analogy with a form of Cu₂GaS₃, in space group Cc, lies 16 meV per atom below the crystal. That structure has a formation energy of −0.414 eV per atom and 15.1 Å³ per atom, and is listed with 12 atoms in its primitive cell. On its own mesh of k-points, that structure's gap is zero in r²SCAN.", "The relaxed crystal is itself among the listed phases, one from Alexandria.", "No lower state came from starting with parallel or opposed spins."]}, "run_times": {"relaxation_and_ground_state": ["The learned potential PET-MAD, first guess at the structure, which DFT may not use (12 atoms): 14 s on 4 vCPUs (Intel Xeon).", "r²SCAN single point, 6 runs (12 atoms): from 9 s (180 k-points, light settings) to 25 s (180 k-points, spin-polarised, light settings) on 4 vCPUs (AMD EPYC), summing to 1.9 min.", "r²SCAN single point, 5 runs: from 12 s (12 atoms, 504 k-points) to 21 s (24 atoms, 90 k-points, spin-polarised, light settings) on 16 vCPUs, summing to 82 s.", "r²SCAN relaxation (12 atoms, 216 k-points, 5 steps): 45 s on 4 vCPUs (Intel Xeon Platinum 8488C).", "r²SCAN single point with band energies (12 atoms, 240 k-points, bands at 211 k-points): 29 s on 16 vCPUs (AMD EPYC).", "Together these used 41 vCPU-minutes."]}}